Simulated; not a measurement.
{"formula": "CaMgF4", "space_group": "C2/c", "property": "lattice thermal conductivity", "of": {"temperature_K": 300}, "method": {"name": "the phonons' Boltzmann equation with three-phonon, four-phonon and isotope scattering, and wave-like tunnelling between branches, on forces from r²SCAN", "program": "The DFT code, phono3py 4.13 and FourPhonon 1.3, with our own scripts for the force constants", "known_error": "In our test of r²SCAN near 300 K on 44 crystals that are bonded in three dimensions, it lay typically 13% above single crystals' measured values and 50% above polycrystals', and one in ten was off by a factor of 2."}, "notes": ["The crystal is taken as perfectly ordered, and any mixing of its elements on one kind of site, as in a solid solution, would usually lower the conductivity, and greatly if their masses differ widely.", "The conductivity is a mean over directions, for the perfect lattice as it is at 0 K, whether or not that survives to this temperature.", "The force constants were fitted to the forces in 118 randomly displaced supercells, with Born charges found by perturbation theory with r²SCAN.", "The strongest bonds set the cubic forces' share, which says little of a loosely held atom.", "The carriers' medians are weighted by the heat that each mode carries, and that of the free path needn't be the product of the other two. These medians follow whichever modes still carry the heat, so more scattering can raise them.", "Branches are counted from the lowest at each wavevector.", "The phonons' mesh has 770 wavevectors, and a listed mode's share of the heat is that of all its equivalent wavevectors together. The modes nearest Γ also stand for the longer waves that the mesh misses, so their shares, and those of the lowest frequencies, depend on the mesh.", "Tunnelling between branches is in the conductivity, and is left out of the shares of the heat and of the medians.", "An element's sites are numbered in the order in which the structure lists them.", "Wavevectors q are in the reciprocal axes of the conventional cell. After ≡ comes the shortest equivalent one.", "The remaining notes are on the crystal's structure and ground state.", "The gap of a halide in r²SCAN is typically 25 to 35% too narrow, by our tests."], "caution": "The crystal's structure or ground state is in some doubt; see the notes after the results.", "values": {"conductivity_W_per_m_K": 4.3, "conductivity_by_axis_W_per_m_K": {"a": 4.9, "b": 3.5, "c": 4.8}, "principal_conductivities_W_per_m_K": [3.5, 4.4, 5.0], "isotopically_pure_conductivity_W_per_m_K": 4.3, "conductivity_in_100_nm_grains_W_per_m_K": 3.6, "conductivity_by_axis_within_one_100_nm_grain_W_per_m_K": {"a": 4.1, "b": 2.9, "c": 4.0}, "frequency_below_which_heat_is_carried_in_100_nm_grains_cm-1": {"50%": 100, "90%": 305}, "percent_of_heat_by_the_lowest_three_branches_in_100_nm_grains": 62, "lattice_thermal_diffusivity_mm2_per_s": 1.5, "isochoric_heat_capacity_MJ_per_m3_K": 2.85, "heat_carriers": {"median_free_path_nm": 12, "median_speed_km_per_s": 3.3, "median_lifetime_ps": 3.3, "percent_of_heat_capacity_that_carries_half_the_heat": 1.2}, "frequency_below_which_heat_is_carried_cm-1": {"50%": 85, "90%": 279}, "percent_of_heat_by_frequency_cm-1": {"0 to 50": 21, "50 to 100": 38, "100 to 150": 15, "150 to 200": 8, "200 to 250": 6, "250 to 300": 3, "300 to 350": 4, "over 350": 5}, "percent_of_heat_by_branch": {"1": 19, "2": 29, "3": 23, "4": 2, "5": 2, "6": 2, "7 to 36": 24}, "modes_that_carry_the_most_heat": [{"branch": 3, "at": "q = (0, 1/5, 0)", "equivalent_wavevectors": 2, "frequency_cm-1": 39, "speed_km_per_s": 6.2, "lifetime_ps": 22, "percent_of_heat": 2.6}, {"branch": 2, "at": "q = (0, 0, 1/11)", "equivalent_wavevectors": 2, "frequency_cm-1": 30, "speed_km_per_s": 3.9, "lifetime_ps": 42, "percent_of_heat": 2.5}, {"branch": 3, "at": "q = (1/7, 0, −1/11)", "equivalent_wavevectors": 2, "frequency_cm-1": 51, "speed_km_per_s": 6.9, "lifetime_ps": 13, "percent_of_heat": 2.3}, {"branch": 3, "at": "q = (0, 0, 1/11)", "equivalent_wavevectors": 2, "frequency_cm-1": 51, "speed_km_per_s": 6.3, "lifetime_ps": 12, "percent_of_heat": 2.0}, {"branch": 2, "at": "q = (1/7, 1/5, −1/11)", "equivalent_wavevectors": 4, "frequency_cm-1": 37, "speed_km_per_s": 3.9, "lifetime_ps": 20, "percent_of_heat": 1.8}, {"branch": 2, "at": "q = (1/7, 0, −1/11)", "equivalent_wavevectors": 2, "frequency_cm-1": 28, "speed_km_per_s": 3.9, "lifetime_ps": 30, "percent_of_heat": 1.7}, {"branch": 3, "at": "q = (1/7, 0, 0)", "equivalent_wavevectors": 2, "frequency_cm-1": 62, "speed_km_per_s": 6.7, "lifetime_ps": 9.0, "percent_of_heat": 1.6}, {"branch": 3, "at": "q = (0, 1/5, 1/11)", "equivalent_wavevectors": 4, "frequency_cm-1": 64, "speed_km_per_s": 6.1, "lifetime_ps": 6.5, "percent_of_heat": 1.5}], "heat_capacity_weighted_anharmonic_linewidth_percent_of_frequency": 3.1, "cubic_forces_at_classical_thermal_displacements_percent_of_harmonic": 19, "four_phonon_percent_of_heat_carrying_phonons_scattering": 8, "tunnelling_percent_of_conductivity": 16}, "structure": {"cell": {"a": 6.907, "b": 10.84, "c": 5.081, "beta": 129.5}, "sites": [["Ca", "4e", 0, 0.1375, 0.25], ["Mg", "4e", 0, 0.5882, 0.25], ["F", "8f", 0.1494, 0.2907, 0.6493], ["F", "8f", 0.238, 0.4711, 0.2339]], "relaxed_in": "r²SCAN", "starting_structure": "a calculated one from the Alexandria database"}, "ground_state": {"method": "r²SCAN", "program": "dft", "energy_above_hull_meV_per_atom": 36, "magnetic_order": "none"}, "notes_on_the_results": {"notes": ["The direction of the lowest principal value lies along b.", "The conductivity would be 8% higher without four-phonon scattering, and unchanged in the relaxation-time approximation.", "Our own correction for the longest sound waves, which phono3py's mesh samples poorly, gives 11% of the conductivity.", "The grains' walls are taken to scatter every phonon. The conductivity in grains includes 0.68 W/(m K) of tunnelling, which was calculated again with the walls' scattering added to the modes' widths. The values by axis within one grain include tunnelling.", "Tunnelling isn't calculated again for the mean values without four-phonon scattering and with one isotope of each element, but is held at 0.67 W/(m K).", "By the fitted force constants, the lowest optical mode at Γ is 126 cm⁻¹, with 88% of its kinetic energy on F (54% on F1 and 34% on F2); and the lowest mode of the waves that double the cell, at the zone-boundary point q = (1, 0, 0) ≡ (0, 1, 0), is 85 cm⁻¹, with 58% of its kinetic energy on F (56% on F1) and 32% on Ca. A mode can be low because its atoms are heavy, so these shares needn't show which atom is held most loosely.", "A separate calculation of its harmonic spectrum, by frozen waves, found no imaginary mode at its own wavevectors.", "The remaining notes are on the crystal's structure and ground state.", "Learned potentials relaxed some other structures of this formula and put them higher, and DFT didn't calculate them, so one may still be lower."]}, "run_times": {"this_property": ["Drawing of randomly displaced supercells: 2 s on 4 vCPUs (AMD EPYC).", "r²SCAN single point, 108 runs: from 8 s (36 atoms, 4 k-points) to 26 s (60 atoms, 6 k-points) on 4 vCPUs (AMD EPYC), summing to 29 min.", "r²SCAN single point, 14 runs (60 atoms): from 7 s to 11 s (both of those: 2×2×2 k-mesh) on 16 vCPUs (AMD EPYC), summing to 2.0 min.", "r²SCAN DFPT permittivity and Born charges with their ground state (12 atoms, 75 k-points, further k-points of its own for the field's response): 83 s on 4 vCPUs (AMD EPYC 7R43).", "phono3py and FourPhonon, phonon Boltzmann transport with three-phonon scattering and randomly sampled four-phonon processes, after a fit of force constants to given forces (12 atoms, 770 three-phonon q-points): 6.7 min on 16 vCPUs (AMD EPYC).", "Together these used 4.3 vCPU-hours."]}}